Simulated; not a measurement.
{"formula": "CaNiAs2", "space_group": "I-4m2", "property": "electric field gradients and quadrupole couplings", "method": {"name": "r²SCAN", "program": "our DFT code", "known_error": "In our tests on 74 crystals, 83 quadrupole couplings of various elements lay typically 10% from the measured ones, and within 25% four times in five, though small ones can be far off."}, "notes": ["The gradients are for atoms at rest. Vzz is the tensor's principal value of largest size. A coupling is the size of eQVzz/h, for the isotope's tabulated quadrupole moment Q (Stone, IAEA, INDC(NDS)-0833, 2021).", "The gradient at Ni is less sure than the known error says. In our repeats of gradients over 0.3 × 10²¹ V/m² that passed our other checks, our DFT code's and VASP's sizes differed by over a quarter at 17 of 48 sites of Ni and 12 of 44 of Ir, against 4% of all others."], "caution": "Some of these results are doubtful; see the notes after them.", "values": {"sites": {"Ca": {"Vzz_1e21_V_per_m2": 0.03}, "Ni": {"Vzz_1e21_V_per_m2": 0.68, "asymmetry": 0.0, "isotope": "61Ni", "quadrupole_coupling_size_MHz": 2.66, "highest_NQR_line_MHz": 1.33}, "As": {"Vzz_1e21_V_per_m2": 15.7, "asymmetry": 0.22, "Vzz_axis": "along c (towards a neighbouring As)", "isotope": "75As", "quadrupole_coupling_size_MHz": 118, "highest_NQR_line_MHz": 59.4}}}, "structure": {"cell": {"a": 4.006, "c": 9.632}, "sites": [["Ca", "2a", 0, 0, 0], ["Ni", "2c", 0, 0.5, 0.25], ["As", "4e", 0, 0, 0.3686]], "relaxed_in": "r²SCAN", "starting_structure": "a calculated one from the Alexandria database"}, "ground_state": {"method": "r²SCAN", "program": "our DFT code", "energy_above_hull_meV_per_atom": 56, "magnetic_order": "none"}, "notes_on_the_results": {"notes": ["By Löwdin's projections, As's p orbital along the axis of Vzz holds 1.05 electrons, and the two across it 1.34 each on average. These counts move charge from anions to cations, so they compare only between sites with like neighbours, and to about 0.03 electron. In our tests such counts followed large changes of a gradient, but not always those of about 10%.", "At Ca and Ni, a coarser mesh of k-points may change the gradient by up to a quarter, or by 0.04 × 10²¹ V/m² where it is small.", "At Ca the asymmetry comes out as 0.00, and 43Ca's coupling and highest NQR line as 0.028 and 0.006 MHz. Only Vzz is given as a value, and it shows only that the gradient is near zero, since in a metal so small a one may be mostly the k-mesh's noise.", "The remaining notes are on the crystal's structure and ground state.", "Another structure of this formula, one from Alexandria in space group Cmcm, lies 17 meV per atom below the crystal."]}, "run_times": {"this_property": ["Our DFT code, r²SCAN single point with electric field gradients (4 atoms, 12,800 k-points): 45 s on 16 vCPUs (Intel Xeon).", "Our DFT code, r²SCAN single point with electric field gradients (4 atoms, 4,800 k-points): 51 s on 4 vCPUs (Intel Xeon).", "Our DFT code, r²SCAN single point (4 atoms, 3,087 k-points): 51 s on 4 vCPUs (Intel Xeon).", "Together these used 19 vCPU-minutes."]}}